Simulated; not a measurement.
{"formula": "CaPd5Ga7", "space_group": "Imm2", "property": "electric field gradients and quadrupole couplings", "method": {"name": "r²SCAN", "program": "our DFT code", "known_error": "In our tests on 74 crystals, 83 quadrupole couplings of various elements lay typically 10% from the measured ones, and within 25% four times in five, though small ones can be far off."}, "notes": ["The gradients are for atoms at rest. Vzz is the tensor's principal value of largest size. A coupling is the size of eQVzz/h, for the isotope's tabulated quadrupole moment Q (Stone, IAEA, INDC(NDS)-0833, 2021). A site's number counts its element's sites in the structure's order."], "caution": "Some of these results are doubtful; see the notes after them.", "values": {"sites": {"Ca": {"Vzz_1e21_V_per_m2": -1.04, "asymmetry": 0.84, "isotope": "43Ca", "quadrupole_coupling_size_MHz": 1.03, "highest_NQR_line_MHz": 0.203}, "Pd1": {"Vzz_1e21_V_per_m2": -5.51, "asymmetry": 0.29, "isotope": "105Pd", "quadrupole_coupling_size_MHz": 88.0, "highest_NQR_line_MHz": 26.0}, "Pd2": {"Vzz_1e21_V_per_m2": -4.42, "asymmetry": 0.64, "isotope": "105Pd", "quadrupole_coupling_size_MHz": 70.6, "highest_NQR_line_MHz": 19.8}, "Ga1": {"Vzz_1e21_V_per_m2": 8.62, "asymmetry": 0.69, "Vzz_axis": "along a", "isotope": "69Ga", "quadrupole_coupling_size_MHz": 35.7, "highest_NQR_line_MHz": 19.2}, "Ga2": {"Vzz_1e21_V_per_m2": -9.02, "asymmetry": 0.09, "Vzz_axis": "along c (towards a neighbouring Ga)", "isotope": "69Ga", "quadrupole_coupling_size_MHz": 37.3, "highest_NQR_line_MHz": 18.7}, "Ga3": {"Vzz_1e21_V_per_m2": 8.57, "asymmetry": 0.77, "Vzz_axis": "along c", "isotope": "69Ga", "quadrupole_coupling_size_MHz": 35.4, "highest_NQR_line_MHz": 19.4}, "Ga4": {"Vzz_1e21_V_per_m2": -7.94, "asymmetry": 0.78, "Vzz_axis": "at 39° to its shortest bond (to Pd)", "isotope": "69Ga", "quadrupole_coupling_size_MHz": 32.8, "highest_NQR_line_MHz": 18.0}, "Ga5": {"Vzz_1e21_V_per_m2": 7.33, "asymmetry": 0.71, "Vzz_axis": "along a", "isotope": "69Ga", "quadrupole_coupling_size_MHz": 30.3, "highest_NQR_line_MHz": 16.4}}}, "structure": {"cell": {"a": 5.488, "b": 9.121, "c": 8.54}, "sites": [["Ca", "2a", 0, 0, 0], ["Pd", "2b", 0, 0.5, 0.269], ["Pd", "8e", 0.2484, 0.2699, 0.7474], ["Ga", "2a", 0, 0, 0.364], ["Ga", "2a", 0, 0, 0.6539], ["Ga", "2b", 0, 0.5, 0.743], ["Ga", "4d", 0, 0.3052, 0.4879], ["Ga", "4d", 0, 0.3451, 0.016]], "relaxed_in": "r²SCAN", "starting_structure": "a calculated one from the Alexandria database"}, "ground_state": {"method": "r²SCAN", "program": "our DFT code", "energy_above_hull_meV_per_atom": 76, "magnetic_order": "none"}, "notes_on_the_results": {"notes": ["By Löwdin's projections, Ga1's p orbital along the axis of Vzz holds 0.56 electrons, and the two across it 0.78 each on average; Ga2's p orbital along the axis of Vzz holds 0.82 electrons, and the two across it 0.64 each on average; Ga3's p orbital along the axis of Vzz holds 0.65 electrons, and the two across it 0.79 each on average. These counts move charge from anions to cations, so they compare only between sites with like neighbours, and to about 0.03 electron. In our tests such counts followed large changes of a gradient, but not always those of about 10%.", "The gradient at Pd1 and Pd2 is what is left of large parts that cancel. In our repeats of gradients over 0.3 × 10²¹ V/m² that passed our other checks, our DFT code's and VASP's sizes differed by over a quarter at 3 of 36 sites of Pd and 12 of 55 of Pt.", "At Ca, Pd1 and Pd2, a coarser mesh of k-points may change the gradient by up to a quarter, or by 0.04 × 10²¹ V/m² where it is small.", "Where the asymmetry is near 1, Vzz's sign and axis say little."]}, "run_times": {"this_property": ["Our DFT code, r²SCAN single point with electric field gradients, 2 runs (13 atoms): 25 s (500 k-points) and 41 s (1,008 k-points) on 16 vCPUs (Intel Xeon).", "Our DFT code, r²SCAN single point (13 atoms, 500 k-points): 40 s on 16 vCPUs (Intel Xeon).", "Together these used 28 vCPU-minutes."]}}